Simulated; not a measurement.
{"formula": "K3NpMo2O10", "space_group": "P-1", "property": "orbital make-up of the electronic states", "method": {"name": "r²SCAN+U (U = 1 eV on Np and 2.7 eV on Mo), with Löwdin's projections of the states", "program": "dft", "known_error": "We haven't tested it with a U on an f shell, and without a U another choice of orbitals often changes a share by 10 to 60% of itself, and typically moves a centre by 0.1 eV, or by 0.3 for an early metal's d and 0.7 for a metal's p."}, "notes": ["The DFT code projects the states on free atoms' orbitals, made orthogonal by Löwdin's method, and our own script averages over energy, so counts and shares are approximate.", "A shell's centre is the mean energy of the middle 80% of its filled states, over all its element's atoms, and its marks are the means around their 10% and 90% points. Its count includes its share of the bonds, so a formally empty shell has one too.", "What a shell has below the lowest energy that is counted, as in the 2s bands of N, O and F, is left out, so its count can be short.", "Energies are from the valence-band top, and states are counted down to −12 eV, or −17 for K 3p. A shell may have gaps between its marks, so its centre is a mean and needn't be a level. Weight in a distant band can pull a mark far out, and the centre too.", "The U lowers the filled states of the shell that it acts on and raises the empty ones, so these figures depend on its size.", "In reality the 5f states of Np are much changed by spin–orbit coupling and by correlation, which are left out, so their figures are only a rough guide.", "The shares of the highest filled and the lowest empty state are means over any states that are degenerate with them. Those within 0.3 eV can differ, since a flatter band nearby can outweigh that state.", "The rest of the states lies in shells that aren't named, such as most elements' outer s, or in no orbital, as between the atoms. Most metals' empty p shells aren't projected on, so their neighbours' counts and shares take in part of that weight.", "The d shell of Np is wide enough to take in part of the neighbours' states, so its weight in the filled states can be too high.", "The remaining notes are on the crystal's structure and ground state.", "The ground state's moments on neptunium are the spins alone, without the orbital moments that spin–orbit coupling brings. The real moments on neptunium, and their order, may be quite different, or they may vanish.", "With spin–orbit coupling a gap in r²SCAN+U is usually too narrow, so it needn't be nearer the real one than the gap without.", "r²SCAN+U can choose the wrong magnetic order, or give one to a crystal that really has none."], "caution": "The crystal's structure or ground state is in some doubt; see the notes after the results.", "values": {"filled_shells": {"K 3p": {"electrons_per_atom": 6.0, "centre_eV": -12.42, "lower_mark_eV": -12.6, "upper_mark_eV": -12.0}, "Np 6d": {"electrons_per_atom": 1.5, "centre_eV": -3.95, "lower_mark_eV": -5.3, "upper_mark_eV": -2.9}, "Np 5f": {"electrons_per_atom": 3.8, "centre_eV": -1.12, "lower_mark_eV": -3.1, "upper_mark_eV": 0.0}, "Mo 4d": {"electrons_per_atom": 3.4, "centre_eV": -4.85, "lower_mark_eV": -5.4, "upper_mark_eV": -4.2}, "O 2p": {"electrons_per_atom": 4.7, "centre_eV": -3.13, "lower_mark_eV": -5.0, "upper_mark_eV": -1.8}}, "shares_within_0.3_eV_of_the_valence_band_top_percent": {"Np 5f": 93, "O 2p": 5, "Mo 4d": 1, "the rest": 1}, "shares_within_0.3_eV_of_the_conduction_band_bottom_percent": {"Np 5f": 70, "Mo 4d": 17, "O 2p": 10, "Np 6d": 1, "the rest": 2}, "shares_of_the_highest_filled_state_percent": {"Np 5f": 92, "O 2p": 6, "Mo 4d": 1, "the rest": 1}, "shares_of_the_lowest_empty_state_percent": {"Np 5f": 71, "Mo 4d": 17, "O 2p": 9, "Np 6d": 1, "the rest": 2}}, "structure": {"cell": {"a": 7.388, "b": 7.91, "c": 10.314, "alpha": 91.33, "beta": 94.62, "gamma": 109.39}, "sites": [["K", "2i", 0.2124, 0.341, 0.2315], ["K", "2i", 0.2679, 0.6224, 0.5956], ["K", "2i", 0.2791, 0.117, 0.9305], ["Np", "2i", 0.1414, 0.7968, 0.2615], ["Mo", "2i", 0.251, 0.6112, 0.9383], ["Mo", "2i", 0.3029, 0.1279, 0.5738], ["O", "2i", 0.0869, 0.3834, 0.9233], ["O", "2i", 0.0987, 0.5865, 0.3465], ["O", "2i", 0.1744, 0.1935, 0.6938], ["O", "2i", 0.1649, 0.7571, 0.8461], ["O", "2i", 0.1657, 0.9216, 0.4892], ["O", "2i", 0.1711, 1.0006, 0.1713], ["O", "2i", 0.3191, 0.694, 0.1043], ["O", "2i", 0.367, 0.2985, 0.4643], ["O", "2i", 0.4623, 0.6153, 0.8724], ["O", "2i", 0.4853, 0.8968, 0.3484]], "relaxed_in": "r²SCAN+U (U = 1 eV on Np and 2.7 eV on Mo)", "starting_structure": "a calculated one from the Materials Project"}, "ground_state": {"method": "r²SCAN+U", "program": "dft", "energy_above_hull_meV_per_atom": 0, "magnetic_order": "antiferromagnetic", "kind_of_order_is_decided_in_this_method": false}, "notes_on_the_results": {"notes": ["The highest energy at which K 3p holds most of the states is −11.78 eV, and the next band begins 6.10 eV above that.", "The remaining notes are on the crystal's structure and ground state.", "The magnetic order is undecided, since the lowest states are too close to rank with confidence.", "The gap depends on the order: in r²SCAN+U and on the same k-points, another state, with a net moment of 2.0 μB per formula unit, has a gap that is 0.05 eV narrower.", "The electrons with a U may settle in several states, and this is the lowest that a search found in this cell."]}, "run_times": {"this_property": ["r²SCAN+U single point with density of states (32 atoms, 48 k-points, 384-point k-mesh for the density of states, spin-polarised): 11 min on 16 vCPUs (AMD EPYC)."]}}